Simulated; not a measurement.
{"fragment": "H2", "formula": "H2", "covered_by": "C2H5*, 8 in the cell, or 5.9 a nm²", "face": "Ru(10-15)", "about": "Part of a network of reactions for the thermal atomic layer deposition of Ru on itself. The slab was cut from the crystal at rev-vdW-DF2's lattice (a = 2.711, c = 4.276 Å), and is 7.2 Å thick, with its lowest 50% of atoms held. It has narrow (0001) terraces, between steps of both close-packed sorts. In rev-vdW-DF2's tests of this slab with Cl, CO and an adatom, a finer k-mesh than the energies' moved an energy of adsorption by up to 0.01 eV (0.6%), a wider cell (where the site was the same) by 0.01 eV (0.6%), and more held layers by 0.13 eV (7.0%), where the percentages are of those energies' mean size.", "method": "Plane-wave PAW DFT in our DFT code. rev-vdW-DF2 made the structures and vibrations, from starts that learned potentials proposed, and r²SCAN+rVV10, optB88-vdW and RPBE are single points on those structures. optB88-vdW is close kin to rev-vdW-DF2, so their agreement shows little. RPBE has no dispersion, so it binds large fragments too weakly, to the slab and to each other. A star marks what is adsorbed. Energies are electronic, with no zero-point energy unless they say so. PET-MAD ran with D3 dispersion. The slab is Ru80, with its lowest 40 atoms held, in a cell of 1.35 nm² by 25 Å, with a dipole correction. Its k-mesh is 2×2 shifted for structures and 3×3 for energies, which are extrapolated from a Gaussian smearing of 0.2 eV. Each energy had a search for lower electronic states. rev-vdW-DF2's also tested for a magnet, and the other methods have spin only where it found one. In a bond or a structure the slab's atoms are marked (s) and the layer's (l), and z is from the slab's highest atom under the layer alone. Atoms count as bonded within 1.22 times the sum of their covalent radii plus 0.1 Å, and hollows of different stacking aren't told apart. Wavenumbers are with the slab held still, so by the reduced mass the stretch of a bond to one of its atoms is too low, by up to about half where that atom is much the lighter. The layer is held still too, so the stretch of a heavy atom's bond to one of its light atoms can be several times too low. The layer's copies are spectators, and whatever the equation names is added to them. Every structure has that same count, which stay whole on the slab but are arranged anew, and its energy is taken against the layer alone, as its own search arranged it, which needn't be the lowest way. What is added can squeeze the spectators into the rest of a small cell, which can cost more than on a wide face at this coverage. Only a metal atom that is added, bare or in a complex, may bond to spectators, and not if one of its ligands is their like. Any other bond to one counts as another species, and so as another step. Whether such a layer would form, or last at a process's temperature, isn't tested here.", "the_layer_alone_in_rev-vdW-DF2": {"copies_by_their_bonds": {"C to 2 Ru; H to 1 Ru": 3, "C to 1 Ru": 2, "C to 3 Ru; H to 1 Ru (×2)": 1, "C to 2 Ru": 1, "C to 3 Ru": 1}}, "known_errors": ["Against 9 binding energies of H, O and small molecules on Ru, Rh and Ir, derived from measurements, the mean absolute error was 0.33 eV (29% of the mean size) in rev-vdW-DF2, 0.49 (43%) in r²SCAN+rVV10, 0.33 (29%) in optB88-vdW and 0.29 (25%) in RPBE. In rev-vdW-DF2, all of them were too strong. RPBE's error is mostly that of NH₃ and two alkanes, which it binds too weakly or not at all. In rev-vdW-DF2, 7 differences between them of over 0.2 eV (0.61 on average) were 25% off, and 100% had the right sign. So rev-vdW-DF2 missed our pass mark (0.2 eV and 25%, with differences under 50% off and 85% right in sign). Trends between faces are barely tested. No measured case had a halogen, a precursor or a large ligand, or was on Mo or a compound.", "That check is of clean faces. Among spectators only two values were checked, water's binding among O on Ru and CO's barrier to burning among O on Rh (with 0.44 of a layer, against the measured 0.5), and the mean absolute error was 0.18 eV (20% of the mean size) in rev-vdW-DF2, 0.33 (37%) in r²SCAN+rVV10, 0.18 (21%) in optB88-vdW and 0.27 (30%) in RPBE. These are too few for a pass.", "A lower arrangement may exist. A fragment that is no step's reactant has seldom had such a start.", "Of 161 random states and tops on covered faces, a search twice as long from another seed found one lower by over 0.1 eV for 29 (18%), by 1.12 eV at most, and only a higher one for 25. It found one for 1 of the 2 that had none.", "In 14 random cases with no spin in the narrower cells, VASP's r²SCAN+rVV10 gave the saddles' heights over their two ends within 0.008 eV of this program's on average (1.0% of their mean size), and 0.04 eV at worst."], "search": "The learned potential PET-MAD relaxed 56 starts, and then 48 changes to the lowest. The starts brought the free molecule down onto the layer or into a hole in it, or took its poses from the clean face, so a lower form may lie behind a barrier. Some were set aside, as it broke up (15 starts). Another learned potential relaxed the lowest again. DFT relaxed 6 of the proposed structures.", "reaction": "H2(g) → H2*", "its_energy_eV": {"covered": {"rev-vdW-DF2": -0.3, "r²SCAN+rVV10": -0.42, "optB88-vdW": -0.24, "RPBE": 0.03, "range": "0.45 eV, 182% of their mean size (0.18 eV without RPBE)", "signs": "too near zero to tell"}, "clean": {"rev-vdW-DF2": -0.61, "r²SCAN+rVV10": -0.76, "optB88-vdW": -0.55, "RPBE": -0.41}}, "rise_from_the_clean_face_eV": {"rev-vdW-DF2": 0.31, "r²SCAN+rVV10": 0.34, "optB88-vdW": 0.31, "RPBE": 0.44, "range": "0.13 eV, 37% of their mean size (0.03 eV without RPBE)", "signs": "agree"}, "entrance": "PET-MAD pressed the molecule through the layer onto the slab and lifted it off in several ways, and DFT relaxed only the highest point of the lowest one or two, with the height of its centre held and springs that keep its bonds from stretching far, which can raise it. A point whose layer then moved by over 0.8 Å is passed over, so the easiest way in may be lower. It lay 6.2 Å from the slab, and at 0.11 eV against the free molecule in rev-vdW-DF2. It was still 1.6 Å above the layer there, so that energy probably comes from bending the molecule or rearranging the layer, which weren't told apart. It may be a real cost of getting ready to bind, or may be the search's. The layer moved by up to 0.5 Å in that relaxation, so a point further in may lie higher.", "in_rev-vdW-DF2": {"bonded": "H to 1 Ru (×2)", "bonded_on_the_clean_face": "H to 1 Ru (×2)", "bonds_to_the_slab_Å": {"H1–Ru(s)": [1.74], "H2–Ru(s)": [1.73]}, "own_bonds_Å": {"H1–H2": 0.92}, "bader_charge_e": -0.06, "bader_charges_e": {"H1": -0.03, "H2": -0.03}, "work_function_eV": {"the_layer_alone": 3.85, "with_it": 3.81}, "wavenumbers_cm-1": "226 246 405 857 1720 2286", "to_the_nearest_spectators_Å": ["H2–H(l) 2.28", "H1–H(l) 2.68", "H2–H(l) 2.74"], "structure_Å": "H1 0.00 0.00 0.58; H2 -0.22 -0.89 0.69; Ru(s) -0.56 -0.55 -0.98; H(l) 1.97 -0.97 1.33; H(l) -1.66 0.30 2.66; H(l) -2.40 -1.57 2.20"}, "doubts": ["Some of these results are doubtful; see the notes after them."], "notes_on_the_results": {"doubts": ["On PET-MAD 15 of 56 starts of H2* broke up, so it may split where it reaches the slab, as most of those starts put it in a ready hole in the layer. Its state is only the lowest that stayed whole.", "On PET-MAD 29 of 40 starts of H2* on the clean face broke up, so it may split as it lands. Its state is only the lowest that stayed whole."]}, "run_times": ["a search for a fragment's layers with the learned potential PET-MAD (178 atoms): 8,970 s on 16 vCPUs (AMD EPYC).", "anneals by molecular dynamics, and relaxations with a learned potential, and not DFT (136 atoms): 132 s on one shared H100.", "relaxations with a learned potential, and not DFT, 2 runs (136 to 138 atoms): 2 to 3 s each on one shared H100.", "rev-vdW-DF2 relaxation of a slab in our DFT code, 11 runs (136 to 138 atoms): 193 to 1,851 s each on 16 vCPUs (AMD EPYC, Intel Xeon).", "rev-vdW-DF2 single point on a slab in our DFT code, with a search for lower electronic states, 8 runs (136 to 138 atoms): 41 to 1,823 s each on 16 vCPUs (AMD EPYC, Intel Xeon).", "a search for a fragment's poses with the learned potential PET-MAD (82 atoms): 436 s on 16 vCPUs (Intel Xeon).", "a search for a fragment's poses among spectators with the learned potential PET-MAD (138 atoms): 1,696 s on 16 vCPUs (Intel Xeon).", "r²SCAN+rVV10 single point on a slab in our DFT code, with a search for lower electronic states, 5 runs (136 to 138 atoms): 219 to 651 s each on 16 vCPUs (AMD EPYC, Intel Xeon).", "optB88-vdW single point on a slab in our DFT code, with a search for lower electronic states, 5 runs (136 to 138 atoms): 66 to 249 s each on 16 vCPUs (AMD EPYC, Intel Xeon).", "RPBE single point on a slab in our DFT code, with a search for lower electronic states, 5 runs (136 to 138 atoms): 85 to 235 s each on 16 vCPUs (AMD EPYC, Intel Xeon).", "rev-vdW-DF2 force constants of an adsorbate by finite differences in our DFT code (138 atoms): 254 s on 16 vCPUs (AMD EPYC).", "rev-vdW-DF2 relaxation with a molecule's height held in our DFT code, with the learned potential PET-MAD choosing the steps, 2 runs (138 atoms): 366 to 539 s each on 16 vCPUs (Intel Xeon)."]}